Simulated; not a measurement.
{"formula": "Mn2RuSi", "space_group": "F-43m", "property": "surface energy and work function", "of": {"face": "(1 1 1)", "terminations": ["Mn, with Si at 0.89 Å beneath it as cut", "Mn, with Ru at 0.90 Å beneath it as cut"]}, "method": {"name": "r²SCAN on a slab", "program": "dft", "known_error": "In our r²SCAN tests on four faces of Fe and Ni, work functions were 0.25 to 1.0 eV too low, and Fe's mean surface energy matched measurement; other magnets' are untested."}, "notes": ["The slab was started in the crystal's magnetic order, and no other was tried at the face.", "The surface stress is rough: in our test on one face of a metal, it went from 0.8 to 1.9 N/m with the mesh and the thickness.", "The moments are sizes, for each element's outermost atoms, however deep those lie. Each is within a sphere whose radius is about 0.4 of its atom's shortest bond, so a change in that bond at the face changes the value by that alone.", "The cut breaks 26.9 Mn–Ru (2.51 to 2.92 Å), 26.9 Mn–Si (2.53 to 2.91 Å), 20.2 Mn–Mn (2.51 Å) and 6.7 Ru–Si (2.56 Å) bonds per nm², for the two new faces together.", "The slab's two sides differ, so its energy and stress are their means, and any pair of numbers is in the order of the terminations.", "The slab is bare and stoichiometric. A learned potential (PET-OMat) chose its cut and starting positions, from which r²SCAN relaxed it, with its middle held. A reconstruction may have been missed, and no other thickness was tried.", "The remaining notes are on the crystal's structure and ground state.", "r²SCAN can give a metal moments that are too large, or that the real one lacks, and can choose the wrong order.", "r²SCAN's large moments on Mn made several metals' volumes over 5% too large in our tests."], "caution": "The crystal's structure or ground state is in some doubt; see the notes after the results.", "values": {"mean_surface_energy_J_per_m2": 1.76, "work_function_eV": [3.11, 3.72], "mean_tensile_surface_stress_averaged_over_directions_N_per_m": 2.4, "outer_atoms_move_out_from_slab_middle_A": [{"Mn": -0.14}, {"Mn": 0.11}], "moment_within_spheres_of_topmost_atoms_μB": [{"Mn": 4.01}, {"Mn": 4.05}], "their_moment_within_spheres_in_the_crystal_μB": [{"Mn": 2.94}, {"Mn": 3.38}]}, "structure": {"cell": {"a": 5.879}, "sites": [["Mn", "4a", 0, 0, 0], ["Mn", "4c", 0.25, 0.25, 0.25], ["Ru", "4b", 0.5, 0.5, 0.5], ["Si", "4d", 0.75, 0.75, 0.75]], "relaxed_in": "r²SCAN", "starting_structure": "a calculated one from the Materials Project", "slab": {"atoms": 16, "thickness_A": 13.7, "surface_cell": {"a": 4.14, "b": 4.14, "gamma": 120.0}}}, "ground_state": {"method": "r²SCAN", "program": "dft", "energy_above_hull_meV_per_atom": 58, "magnetic_order": "antiferromagnetic"}, "notes_on_the_results": {"notes": ["Another cut of this face gives 1.82 J/m², as the mean of its two sides.", "The remaining notes are on the crystal's structure and ground state.", "In its magnetic order, a distortion strains the crystal by up to 0.6% and shifts atoms by up to 0.05 Å, which is averaged out in the structure that is given."]}, "run_times": {"this_property": ["The learned potential PET-OMat, first guess at the structure, which DFT may not use (8 atoms): 8 s on 4 vCPUs (Intel Xeon).", "The learned potential PET-OMat, screening and relaxations of candidate slabs, 3 runs (at most 96 atoms): from 19 s (1 face) to 49 s (7 faces) on 16 vCPUs (Intel Xeon), summing to 90 s.", "r²SCAN relaxation in a fixed cell, 4 runs (spin-polarised, cell with vacuum): from 55 s (16 atoms, 81 k-points, 7 steps) to 4.6 min (32 atoms, 54 k-points, 8 steps) on 16 vCPUs (AMD EPYC), summing to 9.8 min.", "r²SCAN single point, 8 runs (spin-polarised): from 39 s (8 atoms, 2,048 k-points) to 3.9 min (40 atoms, 64 k-points, cell with vacuum) on 16 vCPUs (AMD EPYC), summing to 15 min.", "Together these used 7.1 vCPU-hours.", "These runs were for 4 cuts of its faces together."]}}